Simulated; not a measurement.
{"formula": "Li2In2SiSe6", "space_group": "Cc", "property": "point defect", "of": {"defect": "Cr on Li's site", "site": ["Li", "4a", 0, 0.1016, 0]}, "method": {"name": "r²SCAN+rVV10 supercell at one k-point, searched from several starting structures in PBEsol, corrected for its size, and set against HSE06's band edges", "program": "VASP 6.6.1, with our DFT code for the band edges and the permittivity, and pydefect 0.10.1 for the correction", "known_error": "Twenty-nine levels of Ti to Cu, nearly all in tetrahedral semiconductors, were 0.2 eV from measured ones on average, but both in gaps of over 3.5 eV were 0.8 too high; formation energies were 0.5 eV off for Schottky and Frenkel pairs, nearly all in halides, and a like calculation of neutral oxygen vacancies was 0.8 eV off."}, "notes": ["Charges from +3 to −3 were calculated, in a supercell of 66 atoms whose images lie 12.6 Å apart. There, at one mean-value k-point, away from Γ, VASP relaxed 44 defect structures with PBEsol, and then, with r²SCAN+rVV10, the best at each charge that the defect held. A relaxation stops, often at its first step in the second functional, once it is predicted to gain under 4 meV more in the first or 8 meV in the second, and that gain is counted. One that runs out of steps may have up to 50 meV left. The size correction (after Kumagai and Oba) uses a static permittivity of 8.8 to 10.7 by axis. Of two sites it is on the one that is lowest at a charge of +3, by 0.18 eV in PBEsol. Its other charges were started only there, and on another site its levels may differ.", "The remaining notes are on the crystal's structure and ground state.", "The gap in r²SCAN+rVV10 is typically 20 to 30% too narrow, by our tests."], "caution": "Some of these results are doubtful; see the notes after them.", "values": {"host_band_gap_eV": 2.46, "stable_charges": [2, 1, 0], "transition_levels": [{"charges": "+2/+1", "above_valence_band_eV": 0.25, "below_conduction_band_eV": 2.21}, {"charges": "+1/0", "above_valence_band_eV": 1.71, "below_conduction_band_eV": 0.75}], "formation_energy_with_fermi_level_at_valence_band_top_eV": {"+3": -0.07, "+2": -0.51, "+1": -0.26, "0": 1.45, "-1": 4.13, "-2": 7.21, "-3": 9.73}, "formation_energy_with_fermi_level_in_mid_gap_eV": 0.97, "growth_for_these_energies": {"favours_the_defect": "most", "chemical_potentials_from_elements_at_0_K_eV": {"Cr": -1.01, "Li": -1.84}, "in_equilibrium_with": ["solid LiInSe₂ from the Materials Project", "solid LiCrSe₂ (structure by analogy)", "solid InSiSe₃ (structure by analogy)"]}, "unpaired_electrons": {"+2": 3, "+1": 4, "0": 5}, "capture_of_a_carrier": {"charge_before": 0, "captures": "hole", "zero_phonon_line_eV": 1.71, "relaxation_energy_eV": 0.26, "mean_phonon_energy_meV": 24, "huang_rhys_factor": 10.8, "classical_barrier_to_nonradiative_capture_eV": 2.0, "emission_peak_if_radiative_eV": 1.45, "emission_width_at_300_K_eV": 0.28}}, "structure": {"cell": {"a": 12.67, "b": 7.368, "c": 12.614, "beta": 109.92}, "sites": [["Li", "4a", 0, 0.1016, 0], ["Li", "4a", 0.2102, 0.3007, 0.6654], ["In", "4a", 0.0222, 0.4035, 0.3127], ["In", "4a", 0.3441, 0.0674, 0.0095], ["Si", "4a", 0.2749, 0.2328, 0.2516], ["Se", "4a", 0.0178, 0.2544, 0.4978], ["Se", "4a", 0.1979, 0.2638, 0.0627], ["Se", "4a", 0.2044, 0.0191, 0.8029], ["Se", "4a", 0.2305, 0.4795, 0.335], ["Se", "4a", 0.3959, 0.2364, 0.6222], ["Se", "4a", 0.4635, 0.2485, 0.3021]], "relaxed_in": "r²SCAN+rVV10", "starting_structure": "a measured one from the Crystallography Open Database"}, "ground_state": {"method": "r²SCAN+rVV10", "program": "our DFT code", "energy_above_hull_meV_per_atom": 0, "magnetic_order": "none"}, "notes_on_the_results": {"notes": ["Aligned by the mean electrostatic potential, HSE06's valence-band top lies 0.32 eV below r²SCAN+rVV10's, and its conduction-band bottom 0.20 eV above r²SCAN+rVV10's, whose gap is 1.94 eV with the supercell's settings. Unless it is said below, a deep level stays put while those edges move, so its depth changes by that edge's shift.", "No negative state was found to be stable in the gap (though the crossing (0/−1) lies only 0.23 eV inside the conduction band).", "At a charge of +2, with three unpaired electrons and 89% of the atoms' spin on one Cr, it has 5 Se at 2.48 to 2.74 Å, where Li had 4 Se at 2.63 Å, and lies 0.4 Å off the site. At a charge of +1, with four unpaired electrons and 94% of the atoms' spin on one Cr, it has 5 Se at 2.61 to 2.79 Å, where Li had 4 Se at 2.63 Å, and lies 0.4 Å off the site. At a charge of 0, with five unpaired electrons and 92% of the atoms' spin on one Cr, it has 5 Se at 2.58 to 3.05 Å, where Li had 4 Se at 2.63 Å.", "At a charge of 0 the defect can capture a hole from the valence-band top, which frees 1.71 eV. The atoms then move, by 4.6 amu^½ Å in mass-weighted distance, and give 0.26 eV to phonons, so the emission peaks at 1.45 eV. Of that relaxation, 0.11 eV is the correction for the cell's size, mostly for the ions' polarisation beyond it. The motion and its forces are only those within the cell. By the forces that set off that motion, the phonons' mean energy is 24 meV, and so the Huang–Rhys factor is 11. That makes the band 0.19 eV wide at half its height in the cold, and 0.28 eV at 300 K. The two states' parabolas cross 2.0 eV up, which is the classical barrier to capture without light. Any error in HSE06's gap passes into these energies. Stiff modes rule the phonons' mean energy, so the Huang–Rhys factor is a lower bound. This isn't the light of a transition within Cr's own d or f shells, which wasn't calculated. In our tests in GaN, this method's emission peaks were 0.15 to 0.9 eV too low.", "Where Cr has a partly filled d or f shell, its levels are less sure, since r²SCAN misplaces such a shell. That near the valence-band top, and at so high a charge, (+2/+1) may not lie in the gap at all, given the error of the correction for the cell's size.", "With the Fermi level less than 0.26 eV above the valence-band top its energy is below zero, so it would form until it had pushed the Fermi level back.", "At a charge of +3 and −2, where it isn't stable, the last carriers may be the band's own, which only so small a cell holds near the defect. The size correction reaches 1.6 eV, so the energy at a charge of +3 is less sure. The level (+2/+1) lies inside r²SCAN's own valence band, and would leave the gap if it moved with that edge to HSE06's. Only the nearest neighbours are listed, so longer bonds may be left out. HSE06 often makes so wide a gap too narrow, by a few tenths of an eV or, in the widest, by over 2 eV, so levels may lie further from one edge or both than is given, and one just inside the true gap may be missed. The edges' error also passes into the formation energies of charged states, and of those with a shallow or localised carrier."]}, "run_times": {"this_property": ["Our DFT code, r²SCAN single point (22 atoms, 24 k-points): 23 s on 4 vCPUs (AMD EPYC).", "Our DFT code, r²SCAN single point (22 atoms, 75 k-points): 15 s on 16 vCPUs (AMD EPYC).", "Our DFT code, r²SCAN single point with band energies (22 atoms, 24 k-points, bands at 54 k-points): 36 s on 16 vCPUs (Intel Xeon).", "Our DFT code, r²SCAN single point with band energies (22 atoms, 24 k-points, bands at 5 k-points): 22 s on 4 vCPUs (AMD EPYC).", "Our DFT code, HSE06 single point (22 atoms, 24 k-points): 2.8 min on 32 vCPUs (Intel Xeon).", "Our DFT code, r²SCAN single point with band energies (22 atoms, 32 k-points, bands at 4 k-points): 57 s on 4 vCPUs (Intel Xeon).", "Our DFT code, r²SCAN DFPT Γ-point phonons, permittivity and Born charges with their ground state (22 atoms, 30 k-points, further k-points of its own for the field's response): 7.0 min on 16 vCPUs (Intel Xeon).", "pydefect, finite-size charge corrections, 47 runs: 1 to 4 s each on 4 vCPUs, summing to 97 s.", "Its runs, timed or not, include those on the perfect crystal, and any on an element, but not those behind its hull of competing phases."]}}